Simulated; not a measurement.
{"material": "amorphous SiO₂/largely crystalline HfO₂ with an oxide layer of 75% Ca and 25% In", "family": "dipole layers between amorphous silica and largely crystalline hafnia", "design": {"dopant": "In", "codopant": "Ca", "share": 75}, "added_cations_1e14_per_cm2": {"Ca": 5.44, "In": 1.81}, "method": "Learned potentials made this structure. NEP89 quenched the two films, and PET-MAD relaxed them, and then, with every mass set to 25 u, melted the middle of the stack at 5000 K, held it at 3200 K for 4.5 ps, cooled it to 1400 K in 9 ps and then to 100 K, and relaxed it. r²SCAN at 500 eV (PAW, Γ point, dipole correction) then relaxed it for up to 12 steps, towards 0.12 eV/Å. Atoms tagged 0 stayed where the potentials put them, and those tagged 2 moved as one body. The undoped stacks' and crystalline oxides' values were calculated beforehand in the DFT code, with the same PAW files. A threshold shift is the vacuum step of a blank, which is the same stack with a layer of HfO₂, less this stack's.", "check_against_measurements": "This method missed its check: for six elements, differences between mean shifts were 0.32 V off, where 0.25 was allowed and predicting no change gives 0.44. That supports a large change's direction, and not its size. The other quantities are unchecked. No measured shift was compared for Ca. No measured shift was compared for In.", "limits": "There is no silicon channel, gate metal or fixed charge, and the layer was put at the interface by hand. The potentials have no explicit long-range electrostatics. PET-MAD's energies favour large dipoles more than r²SCAN's do, so it probably exaggerates differences between layers. The slab's free faces can set its gap. The melt's height is fixed by an assumed volume for each oxide, which the added thickness mostly repeats.", "note": "This is one small glass. Its step scatters from glass to glass by 0.6 to 1.2 V, depending on the layer, so only the mean of many is a prediction. A state's shares are as the DFT code divides it among the atoms, and another division would give other shares.", "zero_of_the_shifts": "The blank only adds HfO₂ to HfO₂, which should shift nothing, yet its vacuum step lies 0.26 ± 0.05 V from that of the stack with no layer, for an unknown cause. So the zero of these shifts is unsure by about that much, and those from the blank were mostly more negative than the measured ones.", "threshold_shift_of_all_cells_V": {"mean": -0.703, "standard_error": 0.071, "cells": 127, "mean_from_the_stack_with_no_layer": -0.442}, "r2SCAN": {"vacuum_step_hafnia_less_silica_eV": 0.103, "slab_gap_eV": 3.688, "highest_filled_state_shares": {"O": 0.95, "Si": 0.0, "Hf": 0.05, "Ca": 0.0, "In": 0.0}, "lowest_empty_state_shares": {"O": 0.62, "Si": 0.14, "Hf": 0.01, "Ca": 0.11, "In": 0.11}, "threshold_shift_V": -1.72, "largest_force_left_eV_per_angstrom": 0.753, "dopants": {"Ca": {"effective_coordination_number": 4.29, "oxygen_bond_angstrom": 2.29, "share_of_its_oxygens_on_Si": 0.48, "share_of_its_oxygens_on_Hf": 0.48}, "In": {"effective_coordination_number": 4.6, "oxygen_bond_angstrom": 2.099, "share_of_its_oxygens_on_Si": 0.44, "share_of_its_oxygens_on_Hf": 0.44}}, "Si_O_Si_bridges": 45, "oxygens_on_one_Si": 6, "O_O_bonds": 0}, "structure_from_the_learned_potentials": {"cell_angstrom": [10.5, 10.5, 28.0], "elements": "O O O O Si O Si O O O O O Si O O Si Si Si O Si Si O O O Si O Si O O Si O O O Si O O O O O Si Si O O Si O O O O O Si Si O O O O O O Si Si O Si O O O Si Si O O Si O O Si O O Hf Hf O O O O O O O O O Hf Hf O Hf O Hf Hf Hf Hf O O Hf O Hf O O O O O O O O Hf Hf O Hf Hf Hf O O O Hf O O O O O O Hf O Hf O O O O O O Hf Hf O O O Hf O O O O Hf Hf O O Ca O Ca Ca O O In Ca Ca O O Ca O O In", "tags": "10110000110111101011100100001110110111110001000101110100000011100101001011211212112221121211122221221211121222221122222121121111121221211112221211111111111111111", "positions_angstrom": [[4.739, 5.86, 10.324], [8.443, 6.073, 7.635], [5.939, 4.334, 11.797], [4.224, 8.837, 15.344], [9.724, 2.888, 8.116], [2.887, 0.908, 7.821], [4.263, 3.494, 6.789], [10.034, 6.24, 5.625], [0.478, 9.388, 10.059], [0.655, 1.06, 11.721], [4.219, 4.968, 6.122], [9.206, 6.361, 10.229], [3.387, 1.858, 9.066], [5.552, 5.955, 13.57], [0.484, 5.904, 12.138], [7.697, 0.242, 5.646], [1.799, 2.143, 11.52], [8.454, 5.959, 6.002], [5.492, 0.416, 12.539], [1.842, 5.078, 11.624], [4.95, 5.718, 12.005], [3.634, 6.554, 7.984], [2.22, 6.694, 5.819], [8.839, 0.099, 11.284], [1.938, 1.7, 6.734], [7.77, 4.581, 5.412], [6.352, 8.117, 5.906], [4.83, 7.526, 5.761], [7.49, 4.507, 9.557], [4.203, 0.703, 11.666], [7.304, 2.258, 10.96], [3.028, 2.708, 6.033], [8.885, 8.723, 8.729], [8.775, 5.373, 9.029], [8.655, 2.882, 6.929], [9.142, 1.781, 9.21], [2.499, 7.793, 13.076], [3.304, 5.258, 12.413], [2.095, 2.255, 9.953], [8.071, 1.053, 10.19], [7.491, 9.409, 8.289], [9.236, 10.458, 5.202], [0.541, 7.594, 7.72], [10.44, 10.124, 11.449], [6.641, 9.567, 5.174], [3.904, 3.24, 8.381], [10.012, 4.357, 8.751], [7.043, 10.327, 9.62], [6.643, 8.289, 7.488], [3.382, 6.335, 9.578], [7.291, 3.893, 11.055], [2.857, 7.7, 10.306], [7.672, 0.173, 7.28], [8.654, 7.063, 12.742], [0.144, 10.117, 7.487], [0.609, 8.67, 5.319], [5.844, 3.1, 6.618], [0.024, 8.908, 8.568], [0.727, 7.261, 6.12], [7.322, 1.73, 5.094], [9.323, 5.958, 11.82], [1.356, 3.585, 12.093], [2.174, 5.285, 10.046], [1.306, 0.767, 5.562], [0.179, 10.134, 5.857], [3.328, 8.275, 11.763], [0.671, 2.4, 7.535], [8.58, 4.46, 11.948], [3.73, 6.478, 6.386], [7.495, 7.1, 5.36], [4.444, 1.19, 10.103], [7.357, 3.101, 6.0], [7.665, 5.287, 18.902], [2.807, 10.304, 17.654], [7.54, 7.032, 22.478], [1.201, 3.482, 18.69], [7.902, 7.142, 17.179], [8.688, 1.783, 22.906], [2.59, 3.348, 17.015], [9.014, 3.534, 21.093], [5.36, 0.05, 17.161], [0.187, 8.791, 19.131], [3.438, 5.279, 22.903], [1.04, 3.53, 20.9], [1.001, 8.782, 22.858], [1.153, 0.21, 18.77], [9.035, 1.822, 17.258], [8.69, 8.781, 22.906], [6.517, 3.564, 18.738], [6.289, 3.535, 20.893], [4.119, 8.78, 17.394], [3.904, 1.751, 17.539], [1.139, 6.843, 18.82], [7.541, 3.533, 22.479], [3.444, 8.786, 22.902], [6.248, 8.784, 22.847], [4.88, 8.785, 21.373], [4.219, 1.657, 15.395], [10.132, 8.783, 21.384], [3.443, 1.783, 22.902], [7.74, 3.578, 17.052], [3.76, 3.533, 21.085], [10.473, 0.173, 17.174], [10.321, 3.538, 17.224], [2.379, 5.162, 18.888], [3.764, 7.033, 21.093], [2.4, 1.844, 19.002], [4.88, 1.785, 21.372], [7.543, 0.031, 22.479], [0.999, 1.784, 22.861], [10.131, 1.784, 21.385], [2.293, 3.531, 22.483], [6.668, 0.016, 18.745], [5.23, 6.915, 17.163], [9.013, 7.036, 21.088], [6.243, 5.284, 22.85], [2.293, 7.033, 22.484], [6.29, 7.031, 20.891], [1.042, 7.036, 20.899], [8.831, 5.4, 15.316], [3.763, 0.035, 21.086], [5.133, 5.331, 19.251], [6.986, 9.429, 14.206], [2.298, 0.032, 22.484], [5.059, 3.6, 17.328], [6.575, 7.021, 18.756], [5.142, 1.75, 19.202], [10.36, 1.801, 19.22], [7.747, 8.772, 19.055], [0.996, 5.287, 22.851], [10.453, 9.321, 12.796], [8.686, 5.285, 22.902], [4.877, 5.282, 21.375], [3.85, 5.284, 17.519], [6.247, 1.786, 22.846], [5.148, 8.779, 19.182], [10.37, 5.22, 19.252], [9.068, 5.274, 17.307], [7.66, 1.809, 18.857], [9.016, 0.033, 21.093], [1.042, 0.032, 20.904], [6.291, 0.032, 20.893], [9.233, 8.775, 17.441], [10.127, 5.286, 21.378], [3.277, 9.872, 11.582], [3.179, 1.82, 12.343], [6.861, 9.025, 12.068], [8.76, 1.887, 15.265], [7.653, 3.684, 14.78], [0.314, 7.523, 14.047], [8.002, 10.428, 17.15], [10.454, 6.882, 17.265], [3.977, 7.034, 14.436], [7.58, 7.239, 14.918], [3.001, 3.409, 14.772], [4.859, 7.689, 12.005], [9.453, 8.541, 15.464], [9.049, 10.401, 14.454], [2.732, 7.407, 17.767], [3.25, 5.509, 15.552], [5.388, 0.052, 14.85]]}, "structure_after_r2SCAN": {"cell_angstrom": [10.5, 10.5, 28.0], "elements": "O O O O Si O Si O O O O O Si O O Si Si Si O Si Si O O O Si O Si O O Si O O O Si O O O O O Si Si O O Si O O O O O Si Si O O O O O O Si Si O Si O O O Si Si O O Si O O Si O O Hf Hf O O O O O O O O O Hf Hf O Hf O Hf Hf Hf Hf O O Hf O Hf O O O O O O O O Hf Hf O Hf Hf Hf O O O Hf O O O O O O Hf O Hf O O O O O O Hf Hf O O O Hf O O O O Hf Hf O O Ca O Ca Ca O O In Ca Ca O O Ca O O In", "tags": "10110000110111101011100100001110110111110001000101110100000011100101001011211212112221121211122221221211121222221122222121121111121221211112221211111111111111111", "positions_angstrom": [[4.667, 5.84, 10.325], [8.443, 6.073, 7.635], [5.769, 3.874, 11.513], [4.826, 9.031, 15.056], [9.724, 2.888, 8.116], [2.887, 0.908, 7.821], [4.263, 3.494, 6.789], [10.034, 6.24, 5.625], [0.624, 9.353, 9.983], [0.723, 0.983, 11.781], [4.219, 4.968, 6.122], [9.152, 6.362, 10.213], [3.39, 1.85, 9.058], [5.534, 5.799, 13.082], [0.396, 5.91, 12.12], [7.697, 0.242, 5.646], [1.765, 2.153, 11.478], [8.454, 5.959, 6.002], [5.574, 0.604, 12.431], [1.694, 5.053, 11.542], [4.799, 5.185, 11.803], [3.634, 6.554, 7.984], [2.22, 6.694, 5.819], [9.017, -0.022, 11.176], [1.938, 1.7, 6.734], [7.77, 4.581, 5.412], [6.352, 8.117, 5.906], [4.83, 7.526, 5.761], [7.511, 4.424, 9.545], [4.222, 0.84, 11.653], [7.558, 2.173, 11.035], [3.028, 2.708, 6.033], [8.893, 8.729, 8.724], [8.761, 5.355, 9.029], [8.655, 2.882, 6.929], [9.214, 1.732, 9.162], [2.728, 7.693, 12.88], [3.2, 4.916, 12.288], [2.069, 2.198, 9.905], [8.209, 0.978, 10.177], [7.491, 9.409, 8.289], [9.236, 10.458, 5.202], [0.541, 7.594, 7.72], [10.613, 10.013, 11.402], [6.641, 9.567, 5.174], [3.904, 3.24, 8.381], [10.012, 4.357, 8.751], [7.098, 10.325, 9.627], [6.643, 8.289, 7.488], [3.364, 6.466, 9.575], [7.302, 3.769, 11.031], [3.126, 7.944, 10.177], [7.672, 0.173, 7.28], [8.5, 7.14, 12.655], [0.144, 10.117, 7.487], [0.609, 8.67, 5.319], [5.844, 3.1, 6.618], [0.024, 8.908, 8.568], [0.727, 7.261, 6.12], [7.322, 1.73, 5.094], [9.243, 6.036, 11.819], [1.083, 3.571, 11.82], [2.072, 5.54, 10.029], [1.306, 0.767, 5.562], [0.179, 10.134, 5.857], [3.516, 8.484, 11.682], [0.671, 2.4, 7.535], [8.435, 4.531, 11.985], [3.73, 6.478, 6.386], [7.495, 7.1, 5.36], [4.478, 1.223, 10.059], [7.357, 3.101, 6.0], [8.512, 5.526, 18.652], [3.632, 10.528, 17.41], [8.397, 7.305, 22.177], [2.046, 3.762, 18.421], [8.822, 7.375, 17.041], [9.545, 2.055, 22.605], [3.438, 3.68, 16.822], [9.871, 3.806, 20.792], [6.152, 0.326, 16.838], [1.031, 9.044, 18.842], [4.294, 5.551, 22.602], [1.897, 3.802, 20.599], [1.858, 9.054, 22.557], [2.002, 0.469, 18.492], [9.919, 2.096, 17.0], [9.546, 9.053, 22.605], [7.367, 3.831, 18.438], [7.146, 3.807, 20.592], [4.953, 9.03, 17.103], [4.716, 2.03, 17.276], [1.989, 7.127, 18.505], [8.397, 3.805, 22.178], [4.3, 9.058, 22.601], [7.104, 9.056, 22.546], [5.736, 9.057, 21.072], [4.78, 1.933, 15.175], [10.988, 9.056, 21.083], [4.3, 2.056, 22.601], [8.624, 3.865, 16.761], [4.616, 3.805, 20.784], [11.31, 0.416, 16.909], [11.198, 3.827, 16.916], [3.212, 5.438, 18.648], [4.621, 7.306, 20.792], [3.236, 2.106, 18.72], [5.736, 2.057, 21.071], [8.4, 0.304, 22.178], [1.856, 2.057, 22.56], [10.988, 2.056, 21.084], [3.15, 3.804, 22.182], [7.474, 0.32, 18.442], [6.172, 7.232, 16.796], [9.869, 7.308, 20.787], [7.1, 5.556, 22.549], [3.15, 7.305, 22.182], [7.147, 7.304, 20.59], [1.899, 7.308, 20.598], [9.676, 5.773, 15.039], [4.62, 0.308, 20.785], [5.984, 5.635, 18.931], [7.517, 9.741, 14.011], [3.155, 0.305, 22.183], [5.915, 3.86, 17.023], [7.411, 7.292, 18.495], [6.0, 2.008, 18.898], [11.204, 2.084, 18.906], [8.584, 9.095, 18.776], [1.852, 5.56, 22.55], [10.672, 9.108, 12.662], [9.542, 5.558, 22.601], [5.734, 5.555, 21.074], [4.668, 5.544, 17.259], [7.104, 2.058, 22.545], [6.009, 9.047, 18.876], [11.197, 5.523, 18.919], [9.926, 5.549, 17.084], [8.511, 2.099, 18.569], [9.873, 0.305, 20.792], [1.898, 0.304, 20.602], [7.148, 0.304, 20.592], [10.041, 9.1, 17.231], [10.984, 5.558, 21.077], [3.194, 10.076, 11.63], [3.198, 2.019, 12.266], [7.115, 9.078, 11.97], [9.744, 2.17, 14.997], [8.63, 3.928, 14.529], [0.778, 7.456, 14.214], [8.815, 10.743, 16.86], [11.388, 7.158, 16.864], [4.477, 7.281, 14.067], [8.092, 7.624, 14.928], [3.577, 3.709, 14.605], [5.081, 8.256, 11.998], [10.011, 8.828, 15.276], [9.588, 10.63, 14.225], [3.66, 7.636, 17.592], [3.964, 5.824, 15.374], [5.864, 0.319, 14.556]]}, "run_times": ["melt and quench of 2 cells with the learned potential PET-MAD, 64 runs (161 atoms): 2,178 to 7,550 s each on 4 vCPUs (AMD EPYC, Intel Xeon).", "r²SCAN relaxation, 127 runs (161 atoms): 115 to 838 s each on 16 vCPUs (AMD EPYC, Intel Xeon).", "HSE06 single point, 4 runs (161 atoms): 594 to 730 s each on 16 vCPUs (AMD EPYC)."]}